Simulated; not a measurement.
{"series": "surface segregation, as the crystal changes (dopant: As; its sublattice: anion sites; face: (0001)-2×2 with metal adatoms; cover: none)", "what_changes": "the crystal", "about": "These values are gathered from the members' own records, and the series may have further members that aren't given here. A pair of members is compared in the methods that have both. The methods disagree on it if two put it in opposite orders, each by more than any stated margin, and it's otherwise too close to tell if one is within that margin. Signs are counted likewise. A percentage is null where the mean size is within the margin. Agreement between methods doesn't show that they're right.", "quantities": [{"quantity": "the segregation energy from a deep layer to the lowest site in the outermost layer of the atoms that it replaces, with any cover left in place, in eV", "methods_and_checks": ["Plane-wave PAW DFT on slabs in the DFT code, with no zero-point terms. The structures were relaxed with r²SCAN+rVV10, and any other method is a single point on those. This sort of step missed our check against measurements. Against 6 measured segregation enthalpies on Si(001) and Ge(001), r²SCAN+rVV10 was off by 0.29 eV on average (53% of their mean size), and too low in 4. On the same structures the error was 0.30 eV (53%) in HSE06-D3(BJ), 0.26 eV (47%) in rev-vdW-DF2, 0.28 eV (51%) in RPBE. Of 9 differences over 0.3 eV between those cases, r²SCAN+rVV10 had the right sign in 8, and was off by 0.39 eV (72%) on average. The references are all one laboratory's, from growth that may not have reached equilibrium, and no compound was checked. RPBE has no dispersion term, so can put a state that dispersion binds, as it does a large adsorbed molecule, far too high. The methods' agreement is therefore also counted without it. "], "members": [{"member": "GaN", "r²SCAN+rVV10": -1.76, "HSE06-D3(BJ)": -1.7, "rev-vdW-DF2": -1.66, "RPBE": -1.65}, {"member": "InN", "r²SCAN+rVV10": -1.01, "HSE06-D3(BJ)": -0.94, "rev-vdW-DF2": -0.99, "RPBE": -0.97}], "agreement": {"margin": 0.03, "all methods but RPBE": {"on_each_member's_sign": {"agree": 2, "disagree": 0}, "on_each_pair's_order": {"agree": 1, "disagree": 0}}, "all methods": {"on_each_member's_sign": {"agree": 2, "disagree": 0}, "on_each_pair's_order": {"agree": 1, "disagree": 0}}, "HSE06-D3(BJ) against r²SCAN+rVV10": {"on_each_member's_sign": {"agree": 2, "disagree": 0}, "on_each_pair's_order": {"agree": 1, "disagree": 0}, "mean_difference": 0.065, "mean_absolute_difference_as_percent_of_the_mean_size": 4.7, "mean_absolute_difference_in_changes_between_members_as_percent_of_their_mean_size": 1.3}, "rev-vdW-DF2 against r²SCAN+rVV10": {"on_each_member's_sign": {"agree": 2, "disagree": 0}, "on_each_pair's_order": {"agree": 1, "disagree": 0}, "mean_difference": 0.06, "mean_absolute_difference_as_percent_of_the_mean_size": 4.3, "mean_absolute_difference_in_changes_between_members_as_percent_of_their_mean_size": 10.7}, "RPBE against r²SCAN+rVV10": {"on_each_member's_sign": {"agree": 2, "disagree": 0}, "on_each_pair's_order": {"agree": 1, "disagree": 0}, "mean_difference": 0.075, "mean_absolute_difference_as_percent_of_the_mean_size": 5.4, "mean_absolute_difference_in_changes_between_members_as_percent_of_their_mean_size": 9.3}}}, {"quantity": "the segregation energy from a deep layer to the lowest site in the second outermost layer of the atoms that it replaces, with any cover left in place, in eV", "methods_and_checks": ["Plane-wave PAW DFT on slabs in the DFT code, with no zero-point terms. The structures were relaxed with r²SCAN+rVV10, and any other method is a single point on those. This sort of step missed our check against measurements. Against 6 measured segregation enthalpies on Si(001) and Ge(001), r²SCAN+rVV10 was off by 0.29 eV on average (53% of their mean size), and too low in 4. On the same structures the error was 0.30 eV (53%) in HSE06-D3(BJ), 0.26 eV (47%) in rev-vdW-DF2, 0.28 eV (51%) in RPBE. Of 9 differences over 0.3 eV between those cases, r²SCAN+rVV10 had the right sign in 8, and was off by 0.39 eV (72%) on average. The references are all one laboratory's, from growth that may not have reached equilibrium, and no compound was checked. RPBE has no dispersion term, so can put a state that dispersion binds, as it does a large adsorbed molecule, far too high. The methods' agreement is therefore also counted without it. "], "members": [{"member": "GaN", "r²SCAN+rVV10": -0.54, "HSE06-D3(BJ)": -0.56, "rev-vdW-DF2": -0.5, "RPBE": -0.51}, {"member": "InN", "note": "The program warned of one of its states in RPBE.", "r²SCAN+rVV10": -0.26, "HSE06-D3(BJ)": -0.23, "rev-vdW-DF2": -0.3, "RPBE": -0.31}], "agreement": {"margin": 0.03, "all methods but RPBE": {"on_each_member's_sign": {"agree": 2, "disagree": 0}, "on_each_pair's_order": {"agree": 1, "disagree": 0}}, "all methods": {"on_each_member's_sign": {"agree": 2, "disagree": 0}, "on_each_pair's_order": {"agree": 1, "disagree": 0}}, "HSE06-D3(BJ) against r²SCAN+rVV10": {"on_each_member's_sign": {"agree": 2, "disagree": 0}, "on_each_pair's_order": {"agree": 1, "disagree": 0}, "mean_difference": 0.005, "mean_absolute_difference_as_percent_of_the_mean_size": 6.3, "mean_absolute_difference_in_changes_between_members_as_percent_of_their_mean_size": 17.9}, "rev-vdW-DF2 against r²SCAN+rVV10": {"on_each_member's_sign": {"agree": 2, "disagree": 0}, "on_each_pair's_order": {"agree": 1, "disagree": 0}, "mean_difference": 0.0, "mean_absolute_difference_as_percent_of_the_mean_size": 10.0, "mean_absolute_difference_in_changes_between_members_as_percent_of_their_mean_size": 28.6}, "RPBE against r²SCAN+rVV10": {"on_each_member's_sign": {"agree": 2, "disagree": 0}, "on_each_pair's_order": {"agree": 1, "disagree": 0}, "mean_difference": -0.01, "mean_absolute_difference_as_percent_of_the_mean_size": 10.0, "mean_absolute_difference_in_changes_between_members_as_percent_of_their_mean_size": 28.6}}}]}